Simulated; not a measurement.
{"formula": "Sr2MgSi2O7", "space_group": "P-42_1m", "property": "relaxed structure and ground state", "method": {"name": "AM05", "program": "VASP 6.6.1", "in_general": "The crystal is relaxed with density functional theory in VASP, a plane-wave PAW code, using AM05, a GGA functional, with spin. DFT starts from a learned potential's guess (PET-MAD or PET-OMat) where that lies near the starting structure, and from the starting structure too where the guess goes far. A few collinear magnetic orders are tried wherever a moment survives, and the relaxation keeps the starting symmetry unless such an order lowers it. All this is at 0 K, for perfectly ordered crystals, without zero-point energy, spin–orbit coupling, a Hubbard U or long-range dispersion forces. VASP gives the energies, forces and stresses, and our own optimiser moves the atoms and the cell, with the stress corrected for the finite cutoff."}, "structure": {"cell": {"a": 8.033, "c": 5.172}, "sites": [["Sr", "4e", 0.1659, 0.6659, 0.4919], ["Mg", "2a", 0, 0, 0], ["Si", "4e", 0.3611, 0.8611, 0.0573], ["O", "2c", 0, 0.5, 0.833], ["O", "4e", 0.3601, 0.8601, 0.7454], ["O", "8f", 0.0797, 0.1893, 0.7994]], "relaxed_in": "AM05", "starting_structure": "a measured one from the Crystallography Open Database", "before_relaxation": {"space_group": "P-42_1m", "cell": {"a": 8.011, "c": 5.164}, "sites": [["Sr", "4e", 0.1659, 0.6659, 0.4926], ["Mg", "2a", 0, 0, 0], ["Si", "4e", 0.3647, 0.8647, 0.0542], ["O", "2c", 0, 0.5, 0.842], ["O", "4e", 0.3616, 0.8616, 0.7494], ["O", "8f", 0.0788, 0.1947, 0.8111]]}}, "values": {"volume_Å3_per_atom": 13.9, "density_g_per_cm3": 3.66, "band_gap_eV": 4.67, "least_direct_gap_eV": 4.95, "magnetic_order": "none"}, "measured": ["Measured at 293 K: a = 8.011 Å and c = 5.164 Å (Endo et al., Inorganic Chemistry, 2010; COD 4317123). The relaxed volume is 0.7% larger. In the measured cell, the relaxed fractional coordinates put every atom within 0.08 Å of its measured place."], "notes_on_the_results": {"notes": ["Relaxed Sr₂MgSi₂O₇: space group P-42_1m, 24 atoms in the primitive cell, 13.90 Å³ per atom, 3.66 g/cm³", "Neighbours: Sr has 8 O at 2.55 to 2.79 Å. Mg has 4 O at 1.95 Å [MgO₄ tetrahedron, angles 106 to 116°]. Si has 4 O (1 at 1.61, 2 at 1.64 and 1 at 1.68 Å) [SiO₄ tetrahedron, angles 102 to 117°]. O1 has 2 Si at 1.68 Å (140° apart) and 2 Sr at 2.58 Å. O2 has 1 Si at 1.61 Å and 3 Sr (1 at 2.57 and 2 at 2.75 Å). O3 has 1 Si at 1.64 Å, 1 Mg at 1.95 Å and 2 Sr at 2.55 and 2.79 Å. The shortest Mg–Si distance is 3.12 Å, Si–Si 3.16 Å, Sr–Si 3.16 Å, Sr–Sr 3.77 Å and Sr–Mg 3.93 Å.", "Elemental O couldn't be calculated in AM05, so there is no formation energy.", "Magnetism: no moments survive from a start with parallel spins.", "Band gap (AM05): 4.67 eV, indirect, from Z to Γ. The least direct gap is 4.95 eV, at Γ."]}, "run_times": {"this_calculation": ["VASP, AM05 single point, 2 runs (24 atoms): 88 s (72 k-points) and 99 s (16 k-points, spin-polarised, light settings) on 32 vCPUs (AMD EPYC).", "The learned potential PET-OMat, finite-difference Hessian to precondition DFT's relaxation (24 atoms): 9 s on 4 vCPUs (Intel Xeon).", "VASP, AM05 relaxation (24 atoms, 16 k-points, 3 steps): 3.1 min on 32 vCPUs (AMD EPYC).", "VASP, AM05 single point with band energies (24 atoms, 24 k-points, bands at 51 k-points): 6.7 min on 32 vCPUs (AMD EPYC).", "Together these used 6.9 vCPU-hours."]}}